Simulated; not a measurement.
{"formula": "Pd4CuInP", "space_group": "P4/mmm", "property": "relaxed structure and formation energy", "method": {"name": "r²SCAN", "program": "our DFT code", "known_error": "On alloys and other crystals with few anions or none in our tests, it missed measured formation enthalpies by 0.05 eV per atom and volumes by 1.5% on average. Its competing phases and elements may have used any of our builds. Put on one zero, their energies agreed within 0.13 meV per atom in nine of ten, but about one magnetic run in fifty ended in another state."}, "notes": ["A learned potential took the relaxation's first steps, and DFT finished it. No distortion of lower symmetry was looked for, except any that an order of spins or orbitals brings, so the crystal may be unstable against one.", "The hull is built from a list of measured and predicted phases of these elements, in the same method. Most of those were relaxed by a learned potential and then loosely by DFT, which in a few left the potential's cell as it was.", "In our tests the cohesive energies of 22 transition metals missed by 0.4 eV per atom on average, and a compound carries its elements' errors in proportion.", "The states at the Fermi level are averaged over about 0.1 eV.", "Our list of phases has no other structure of this formula, so none was compared."], "values": {"formation_energy_eV_per_atom": -0.475, "energy_above_hull_meV_per_atom": 33, "cohesive_energy_eV_per_atom": 4.2, "band_gap_eV": 0.0, "states_at_fermi_level_per_eV_per_atom": 0.29, "unenhanced_sommerfeld_coefficient_mJ_per_K2_per_mol_of_atoms": 0.69, "density_g_per_cm3": 9.91, "volume_Å3_per_atom": 15.2, "magnetic_order": "none", "dimensions_of_bonding": 3, "is_polar": false, "nearest_neighbours_Å": {"Pd–P": 2.43, "Cu–In": 2.8}, "neighbours": {"Pd": "2 P at 2.43 Å (109° apart), 5 Pd (4 at 2.80 and 1 at 2.83 Å), 2 Cu at 2.80 Å and 2 In at 2.80 Å", "Cu": "4 In at 2.80 Å and 8 Pd at 2.80 Å [cuboctahedron]", "In": "4 Cu at 2.80 Å and 8 Pd at 2.80 Å [cuboctahedron]", "P": "8 Pd at 2.43 Å [PPd₈ cube]"}, "shortest_distances_of_other_pairs_Å": {"Cu–Cu": 3.96, "In–In": 3.96}, "lowest_mixture_of_other_formulas": [{"formula": "Pd5InP", "space_group": "P4/mmm", "share_of_atoms": 0.739, "formation_energy_eV_per_atom": -0.603, "structure_is_from": "the Materials Project"}, {"formula": "Cu", "share_of_atoms": 0.143}, {"formula": "Pd2In3", "space_group": "P-3m1", "share_of_atoms": 0.062, "formation_energy_eV_per_atom": -0.556, "structure_is_from": "the Materials Project"}, {"formula": "PdP2", "space_group": "C2/c", "share_of_atoms": 0.056, "formation_energy_eV_per_atom": -0.497, "structure_is_from": "the Materials Project"}], "energy_above_that_mixture_meV_per_atom": 33}, "structure": {"cell": {"a": 3.957, "c": 6.797}, "sites": [["Pd", "4i", 0, 0.5, 0.2917], ["Cu", "1a", 0, 0, 0], ["In", "1c", 0.5, 0.5, 0], ["P", "1b", 0, 0, 0.5]], "relaxed_in": "r²SCAN", "before_relaxation": {"source": "a calculated one, made by putting other elements into a structure from the Materials Project or the Crystallography Open Database and relaxing it with the learned potential PET-OMat", "space_group": "P4/mmm", "cell": {"a": 3.969, "c": 6.933}, "sites": [["Pd", "4i", 0, 0.5, 0.2936], ["Cu", "1a", 0, 0, 0], ["In", "1c", 0.5, 0.5, 0], ["P", "1b", 0, 0, 0.5]]}}, "repeats": [{"of": "relaxation and ground state", "report": ["VASP relaxed Pd₄CuInP again in r²SCAN, from our DFT code's structure but with its own starting spins, with VASP's own PAW files and energies of the elements. Our DFT code's values are in brackets.", "It has space group P4/mmm, with a = 3.954 Å (3.957 Å), c = 6.806 Å (6.797 Å), and no atom shifted by more than 0.003 Å within the cell.", "Formation energy: −0.472 eV per atom (−0.475).", "Volume: 15.20 Å³ per atom (15.20).", "Gap: 0.00 eV (0.00)."], "run_times": {"this_calculation": ["The learned potential PET-OMat, finite-difference Hessian to precondition DFT's relaxation, 2 runs (7 atoms): 9 to 12 s each on 4 vCPUs (AMD EPYC)."]}}], "notes_on_the_results": {"notes": ["The formation energy is relative to fcc Pd (ferromagnetic in r²SCAN, unlike the real metal; the moments lower that metal by about 10 meV per Pd atom), fcc Cu, tetragonal In and black P (measured enthalpies usually start from red P or else from white P, which lies higher).", "No lower state came from starting with parallel spins."]}, "run_times": {"relaxation_and_ground_state": ["The learned potential PET-MAD, first guess at the structure, which DFT may not use (7 atoms): 11 s on 4 vCPUs (AMD EPYC).", "Our DFT code, r²SCAN single point, 5 runs (7 atoms): from 8 s (96 k-points, spin-polarised) to 16 s (810 k-points) on 4 vCPUs (AMD EPYC), summing to 55 s.", "Our DFT code, r²SCAN relaxation (7 atoms, 384 k-points, 5 steps): 13 s on 4 vCPUs (AMD EPYC).", "Our DFT code, r²SCAN relaxation (7 atoms, 810 k-points, 4 steps): 9 s on 16 vCPUs (AMD EPYC).", "Our DFT code, r²SCAN single point with band energies (7 atoms, 392 k-points, bands at 205 k-points): 14 s on 4 vCPUs (AMD EPYC).", "Together these used 8.6 vCPU-minutes."]}}